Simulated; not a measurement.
{"formula": "AuSn2S", "space_group": "R-3m", "property": "plasma frequency and Fermi velocity", "method": {"name": "r²SCAN", "program": "The DFT code and BoltzTraP2 26.3.1", "known_error": "In our tests on 28 metals, its plasma frequencies missed the measured ones by 13% in the median and were mostly too high, most of all in the magnets Fe and FeSn, at 1.7 and 2.6 times the measured."}, "notes": ["BoltzTraP2 interpolated the bands from 266 irreducible k-points. The sums over the Fermi surface are at 300 K, without spin–orbit coupling. The plasma frequency is Drude's, unscreened. All electrons are taken to have one mean free path λ, which isn't calculated. Correlations that make electrons heavier are left out."], "values": {"plasma_frequency_eV": 6.21, "rms_fermi_velocity_1e5_m_per_s": 9.23, "resistivity_times_mean_free_path_1e-16_ohm_m2": 12.7, "lowest_plasma_frequency_eV": 6.11, "highest_plasma_frequency_eV": 6.43, "resistivity_times_mean_free_path_along_best_axis_1e-16_ohm_m2": 11.0, "resistivity_times_mean_free_path_along_worst_axis_1e-16_ohm_m2": 13.7}, "structure": {"cell": {"a": 3.834, "c": 21.564}, "sites": [["Au", "3a", 0, 0, 0], ["Sn", "6c", 0, 0, 0.2509], ["S", "3b", 0, 0, 0.5]], "relaxed_in": "r²SCAN", "starting_structure": "a calculated one from the Alexandria database"}, "ground_state": {"method": "r²SCAN", "program": "dft", "energy_above_hull_meV_per_atom": 102, "magnetic_order": "none"}, "notes_on_the_results": {"notes": ["The plasma frequency is 6.11 eV in the ab plane and 6.43 along c, with a root mean square of 6.21. On their own k-mesh, these sums have 0.40 states per eV and atom at the Fermi level.", "The resistivity times λ is 13.7 × 10⁻¹⁶ Ω m² in the ab plane and 11.0 along c, with a harmonic mean of 12.7."]}, "run_times": {"this_property": ["r²SCAN single point with band energies, 3 runs (4 atoms, 500 k-points): from 8 s (bands at 98 k-points) to 11 s (bands at 320 k-points) on 4 vCPUs (AMD EPYC), summing to 28 s.", "BoltzTraP2, band interpolation and Boltzmann transport, 2 runs (4 atoms, 4 bands): 10 s (98 irreducible k-points) and 11 s (266 irreducible k-points) on 4 vCPUs (AMD EPYC).", "Together these used 3.3 vCPU-minutes."]}}